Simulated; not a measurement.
{"formula": "Mg4HfPd5", "space_group": "P4/mmm", "property": "plasma frequency and Fermi velocity", "method": {"name": "r²SCAN", "program": "The DFT code and BoltzTraP2 26.3.1", "known_error": "In our tests on 28 metals, its plasma frequencies missed the measured ones by 13% in the median and were mostly too high, most of all in the magnets Fe and FeSn, at 1.7 and 2.6 times the measured."}, "notes": ["BoltzTraP2 interpolated the bands from 840 irreducible k-points. The sums over the Fermi surface are at 300 K, without spin–orbit coupling. The plasma frequency is Drude's, unscreened. All electrons are taken to have one mean free path λ, which isn't calculated. Correlations that make electrons heavier are left out."], "values": {"plasma_frequency_eV": 5.7, "rms_fermi_velocity_1e5_m_per_s": 6.61, "resistivity_times_mean_free_path_1e-16_ohm_m2": 10.9, "lowest_plasma_frequency_eV": 5.56, "highest_plasma_frequency_eV": 5.97, "resistivity_times_mean_free_path_along_best_axis_1e-16_ohm_m2": 10.5, "resistivity_times_mean_free_path_along_worst_axis_1e-16_ohm_m2": 11.0}, "structure": {"cell": {"a": 3.194, "c": 16.013}, "sites": [["Mg", "2g", 0, 0, 0.2082], ["Mg", "2g", 0, 0, 0.4027], ["Hf", "1a", 0, 0, 0], ["Pd", "1d", 0.5, 0.5, 0.5], ["Pd", "2h", 0.5, 0.5, 0.1039], ["Pd", "2h", 0.5, 0.5, 0.3054]], "relaxed_in": "r²SCAN", "starting_structure": "a calculated one from the Alexandria database"}, "ground_state": {"method": "r²SCAN", "program": "dft", "energy_above_hull_meV_per_atom": 15, "magnetic_order": "none"}, "notes_on_the_results": {"notes": ["The plasma frequency is 5.56 eV in the ab plane and 5.97 along c, with a root mean square of 5.70. On their own k-mesh, these sums have 0.47 states per eV and atom at the Fermi level.", "The resistivity times λ is 11.0 × 10⁻¹⁶ Ω m² in the ab plane and 10.5 along c, with a harmonic mean of 10.9."]}, "run_times": {"this_property": ["r²SCAN single point with band energies (10 atoms, 288 k-points, bands at 57 k-points): 22 s on 4 vCPUs (AMD EPYC).", "r²SCAN single point with band energies, 6 runs (10 atoms, 288 k-points): from 14 s (bands at 144 k-points) to 23 s (bands at 840 k-points) on 16 vCPUs (AMD EPYC), summing to 1.9 min.", "BoltzTraP2, band interpolation and Boltzmann transport, 4 runs (10 atoms, 9 bands): from 11 s (57 irreducible k-points) to 19 s (840 irreducible k-points) on 4 vCPUs (AMD EPYC), summing to 58 s.", "Together these used 36 vCPU-minutes."]}}